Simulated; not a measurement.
{"formula": "MgMnO2", "space_group": "R-3m", "property": "dielectric response", "method": {"name": "r²SCAN+U (U = 1.7 eV on Mn) finite displacements for the vibrations and the Born charges, by forces and Berry phases, and HSE06 perturbation theory for the electronic permittivity, at 0 K, in its magnetic order and averaged over that order's domains", "program": "dft", "known_error": "In our tests of this method on magnetic insulators in which HSE06 gave a value, most of them with a U, the electronic permittivity was typically 5% from the measured one (12 crystals, whose mean errors reached 10%), and the static one typically 7% (15, many measured at room temperature, whose mean errors reached 21%)."}, "notes": ["Perturbation theory here doesn't take r²SCAN with spin, so the electronic permittivity is HSE06's, on the same structure.", "The indices and the reflectance, at normal incidence, hold well below the gap and above the vibrations, and the polarisability is by Clausius and Mossotti's relation. A single permittivity is a mean over directions, and the single index and the reflectance follow from the mean electronic permittivity. The principal indices are listed lowest first, and the birefringence is their spread.", "Tensors have x along a and y in the plane of a and b, and a Born tensor is that of the atom at its site's listed position, with a row for each direction of the field.", "The listed frequencies are harmonic, at Γ and transverse, with each degenerate set given once. Stability away from Γ wasn't calculated.", "The remaining notes are on the crystal's structure and ground state.", "In our tests on oxides of divalent Mn or Ni, the gap in r²SCAN with a U was mostly too narrow, by up to 1.8 eV.", "r²SCAN+U can choose the wrong magnetic order, or give one to a crystal that really has none."], "caution": "The crystal's structure or ground state is in some doubt; see the notes after the results.", "values": {"static_permittivity": 15.0, "electronic_permittivity": 3.72, "ionic_permittivity": 11.3, "refractive_index": 1.93, "principal_refractive_indices": [1.92, 1.934, 1.934], "birefringence": 0.015, "reflectance_below_the_gap": 0.101, "electronic_polarisability_Å3_per_formula_unit": 4.61, "static_permittivity_tensor": [[15.2, 0, 0], [0, 15.2, 0], [0, 0, 14.7]], "electronic_permittivity_tensor": [[3.74, 0, 0], [0, 3.74, 0], [0, 0, 3.68]], "born_charges_e": [{"site": "Mg", "mean": 2.14, "tensor": [[2.02, 0, 0], [0, 2.02, 0], [0, 0, 2.38]]}, {"site": "Mn", "mean": 2.26, "tensor": [[2.35, 0, 0], [0, 2.35, 0], [0, 0, 2.08]]}, {"site": "O", "mean": -2.2, "tensor": [[-2.19, 0, 0], [0, -2.19, 0], [0, 0, -2.23]]}], "infrared_active_frequencies_cm-1": [181, 303, 342, 440], "permittivity_that_each_adds": [2.25, 3.3, 5.36, 0.38], "other_optical_frequencies_cm-1": [314, 545], "highest_polar_longitudinal_frequency_cm-1": 652}, "structure": {"cell": {"a": 3.049, "c": 15.12}, "sites": [["Mg", "3a", 0, 0, 0], ["Mn", "3b", 0, 0, 0.5], ["O", "6c", 0, 0, 0.2553]], "relaxed_in": "r²SCAN+U (U = 1.7 eV on Mn)", "starting_structure": "a calculated one from the Alexandria database"}, "ground_state": {"method": "r²SCAN+U", "program": "dft", "energy_above_hull_meV_per_atom": 18, "magnetic_order": "antiferromagnetic"}, "notes_on_the_results": {"notes": ["Of the 11.3 that the ions add to the mean permittivity, 5.36 comes from the vibration at 342 cm⁻¹ (kinetic energy 54% O and 44% Mg), 3.30 from that at 303 cm⁻¹ (68% O and 30% Mn) and 2.25 from that at 181 cm⁻¹ (49% Mn, 34% Mg and 17% O). The polar vibrations' mean frequency, weighted by what each adds and taken over inverse squares, is 272 cm⁻¹.", "The lowest optical vibration's kinetic energy is 49% Mn, 34% Mg and 17% O, and the highest one's 100% O.", "The structure's symmetry forbids piezoelectricity.", "For comparison, the crystal was relaxed again and calculated wholly in PBEsol, with a U of 3.9 eV on Mn. Its volume there is 0.5% larger. Its gap on the k-mesh is then 2.27 eV. That gives a mean electronic permittivity of 4.13 and a static one of 16.0, with the lowest vibration at 177 cm⁻¹. That relaxation, and any run in PBEsol with phonons or Berry phases, count in this record's times, but not in its values.", "The remaining notes are on the crystal's structure and ground state.", "A non-collinear magnetic order, of which none was calculated, is likely to be lower.", "In its magnetic order, a distortion shifts atoms by up to 0.03 Å, which is averaged out in the structure that is given."]}, "run_times": {"this_property": ["r²SCAN+U finite-difference Γ-point phonons with their ground state (16 atoms, 5×5×5 k-mesh, spin-polarised): 2.1 min on 16 vCPUs (AMD EPYC).", "r²SCAN+U single point with Berry-phase polarisation, 13 runs (16 atoms, 180 k-points, spin-polarised): 7 to 31 s each on 16 vCPUs, summing to 4.3 min.", "HSE06 single point (16 atoms, 36 k-points, spin-polarised): 22 s on 16 vCPUs (AMD EPYC).", "HSE06 DFPT permittivity and Born charges with their ground state (16 atoms, 36 k-points, further k-points of its own for the field's response, spin-polarised): 4.8 min on 16 vCPUs (AMD EPYC).", "PBEsol+U single point (16 atoms, 60 k-points, spin-polarised): 11 s on 4 vCPUs (AMD EPYC).", "PBEsol+U single point (16 atoms, 216 k-points, spin-polarised): 9 s on 16 vCPUs (AMD EPYC).", "PBEsol+U relaxation (16 atoms, 60 k-points, spin-polarised, 5 steps): 7 s on 16 vCPUs (Intel Xeon).", "PBEsol+U single point with band energies, 2 runs (16 atoms, 216 k-points, spin-polarised): 10 s (bands at 5 k-points) and 15 s (bands at 120 k-points) on 16 vCPUs (AMD EPYC).", "PBEsol+U DFPT Γ-point phonons, permittivity and Born charges with their ground state (16 atoms, 90 k-points, further k-points of its own for the field's response, spin-polarised): 58 s on 16 vCPUs (AMD EPYC).", "Together these used 3.6 vCPU-hours."]}}